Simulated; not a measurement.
{"formula": "La4Cu4O4SeS3", "space_group": "P4mm", "property": "large polarons", "method": {"name": "r²SCAN, by Fröhlich's model and Feynman's solution of it, from the band masses, the Born charges and the vibrations at Γ", "program": "dft", "known_error": "In our tests on six simple semiconductors and halides, the electrons' coupling lay within 20% of the value that follows from measurements in five (listed by Devreese, arXiv:cond-mat/0004497) and was half of it in CuCl (whose measured phonon we took from memory), and holes, edges of d or f bands and compounds of Pb, Bi or Po weren't tested."}, "notes": ["Spin–orbit coupling is left out. Where an edge is made of the levels of Se, other than s levels, it can change that carrier's mass severalfold, and the other values change with the mass.", "Masses are in electron masses, at the polar phonons' energy from each band edge, and α is the Fröhlich coupling. The model leaves out short-range forces, which can trap a carrier whatever its α.", "The remaining notes are on the crystal's structure and ground state.", "r²SCAN binds monovalent Cu in oxides too weakly against divalent Cu and the metal, by about 0.1 eV for each Cu atom in our test against measurement. So it makes Cu₂O unstable against CuO and Cu, though the real one is stable.", "r²SCAN puts Cu's and Ag's filled d levels too high, so such a compound's gap is typically 0.6 to 1.1 eV too narrow, and can close."], "values": {"electron_frohlich_coupling": 1.59, "electron_polaron_binding_meV": 65, "electron_polaron_mass_m_e": 0.87, "hole_frohlich_coupling": 2.04, "hole_polaron_binding_meV": 84, "hole_polaron_mass_m_e": 1.6, "mean_longitudinal_polar_phonon_meV": 40}, "structure": {"cell": {"a": 5.662, "c": 8.597}, "sites": [["La", "1a", 0, 0, -0.0023], ["La", "1b", 0.5, 0.5, 0], ["La", "2c", 0.5, 0, 0.2916], ["Cu", "4d", 0.263, 0.263, 0.6541], ["O", "4d", 0.2499, 0.2499, 0.1451], ["Se", "1a", 0, 0, 0.4892], ["S", "1b", 0.5, 0.5, 0.4838], ["S", "2c", 0.5, 0, 0.8068]], "relaxed_in": "r²SCAN", "starting_structure": "a calculated one from the Materials Project"}, "ground_state": {"method": "r²SCAN", "program": "dft", "energy_above_hull_meV_per_atom": 1, "magnetic_order": "none"}, "notes_on_the_results": {"notes": ["ε∞ is 6.77 and ε₀ is 20.6, and 1/ε∞ − 1/ε₀, as a mean over directions, is 0.0990. The longitudinal polar modes that screen most lie between 19 and 66 meV. One mean stands for them only roughly.", "Electrons: the conductivity mass is 0.61, and α uses ⟨√m⟩² = 0.70. Summed over the polar modes, α is 1.59, and with a mean phonon of 40 meV the length √(ħ/2mω) is 11.7 Å. The polaron is bound by 64.8 meV, and its mass is 0.87. With the band's anisotropy, the coupling is taken to add to the polaron's mass as α = 1.86 would in a round band. By direction and band, the masses run from about 0.43 to 2.5 or more, so one mass stands for them only roughly.", "Holes: the conductivity mass is 0.97, and α uses ⟨√m⟩² = 1.2, over 2 bands. Summed over the polar modes, α is 2.04, and with a mean phonon of 40 meV the length √(ħ/2mω) is 9.1 Å. The polaron is bound by 83.7 meV, and its mass is 1.6. With the band's anisotropy, the coupling is taken to add to the polaron's mass as α = 2.41 would in a round band. The bands' mixing, which is left out, would make the polaron heavier. By direction and band, the masses run from about 0.37 to 3.1 or more, so one mass stands for them only roughly."]}, "run_times": {"this_property": ["r²SCAN DFPT Γ-point phonons, permittivity and Born charges with their ground state (16 atoms, 64 k-points, further k-points of its own for the field's response): 79 s on 16 vCPUs (AMD EPYC).", "r²SCAN single point with band energies (16 atoms, 36 k-points, bands at 49 k-points): 32 s on 4 vCPUs (AMD EPYC).", "Together these used 23 vCPU-minutes."]}}